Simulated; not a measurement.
{"formula": "Sr2PdH4", "space_group": "Pnma", "property": "band gap", "method": {"name": "HSE06, without phonons or spin–orbit coupling, but for the values that name the coupling", "program": "dft", "known_error": "In our tests on nine compounds of Pd, Pt or Ir without moments, none an oxide, fluoride or chloride, HSE06 missed the measured gap by 0.3 eV on average, either way."}, "notes": ["HSE06's band edges were sought on its k-mesh, at points where the ground state's bands lie at or near their edges, and where its own levels pointed to a narrower gap. So a place that symmetry doesn't fix is usually taken from those bands, and is only rough.", "Coordinates of k are in the reciprocal axes of the conventional cell."], "values": {"band_gap_eV": 2.52, "gap_type": "indirect", "valence_top_at": "near k = (0, 0.2, 0)", "conduction_bottom_at": "near k = (0, 0.42, 0)", "least_direct_gap_eV": 2.69, "least_direct_gap_at": "near k = (0, 0.33, 0)", "band_gap_with_spin_orbit_eV": 2.52}, "structure": {"cell": {"a": 7.614, "b": 5.49, "c": 9.693}, "sites": [["Sr", "4c", 0.0102, 0.25, 0.1689], ["Sr", "4c", 0.3502, 0.25, 0.9081], ["Pd", "4c", 0.2602, 0.25, 0.5835], ["H", "4c", 0.1766, 0.25, 0.4107], ["H", "4c", 0.4908, 0.25, 0.6013], ["H", "8d", 0.1751, 0.5162, 0.6571]], "relaxed_in": "r²SCAN", "starting_structure": "a calculated one from the Materials Project"}, "ground_state": {"method": "r²SCAN", "program": "dft", "energy_above_hull_meV_per_atom": 0, "band_gap_eV": 2.07, "magnetic_order": "none"}, "notes_on_the_results": {"notes": ["At their nearest, the two edges' k-points lie 0.25 Å⁻¹ apart.", "Spin–orbit coupling doesn't change the gap in r²SCAN on this structure, and so is taken not to change HSE06's."]}, "run_times": {"this_property": ["HSE06 single point with band energies (28 atoms, 45 k-points, bands at 9 k-points): 52 s on 16 vCPUs (AMD EPYC).", "r²SCAN+SOC single point with band energies (28 atoms, 24 k-points, with a search for the band edges over many further k-points): 24 s on 16 vCPUs (AMD EPYC).", "Together these used 20 vCPU-minutes.", "Of these, the runs added for a study of the band edges with spin–orbit coupling (methods run: r²SCAN+SOC) used 6.4 vCPU-minutes.", "A calculation may also rest on runs that weren't added for it."]}}